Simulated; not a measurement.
{"formula": "Sr6YAl(BO3)6", "space_group": "R-3", "property": "pair of antisites", "of": {"defect": "Sr and Y on each other's sites", "charge": 0}, "method": {"name": "r²SCAN supercell, relaxed in a fixed cell", "program": "dft", "known_error": "It wasn't checked against measurement; in our tests larger cells changed it by up to 0.52 eV, and may change it by more where the two atoms aren't neighbours or leave their sites."}, "notes": ["Two nearby atoms of unlike elements, from among Al, B, Sr and Y, were exchanged in a supercell of 128 atoms that repeats every 12.2 Å, and all atoms were relaxed in the fixed cell.", "Only the neutral defect was calculated, though in a crystal with a gap a charged one may cost less.", "The remaining notes are on the crystal's structure and ground state.", "The gap in r²SCAN is typically 20 to 30% too narrow, by our tests."], "values": {"energy_to_exchange_two_nearby_atoms_eV": 0.89}, "structure": {"cell": {"a": 12.164, "c": 9.089}, "sites": [["Sr", "18f", 0.042, 0.4725, 0.3045], ["Y", "3a", 0, 0, 0], ["Al", "3b", 0, 0, 0.5], ["B", "18f", 0.0573, 0.1901, 0.244], ["O", "18f", 0.0088, 0.2633, 0.195], ["O", "18f", 0.0312, 0.8701, 0.151], ["O", "18f", 0.0413, 0.1494, 0.3884]], "relaxed_in": "r²SCAN", "starting_structure": "a calculated one from the Materials Cloud three-dimensional crystals database, as copied in the data set Massive Atomic Diversity"}, "ground_state": {"method": "r²SCAN", "program": "dft", "energy_above_hull_meV_per_atom": 0, "magnetic_order": "none"}, "notes_on_the_results": {"notes": ["The cheapest pair that stays exchanged is Sr–Y (4.54 Å), whose exchange takes 0.89 eV.", "The mean distance to the atoms that were nearest to each site goes from 2.63 to 2.43 Å with Y on Sr's site (7 O, which end at 2.31 to 2.66 Å) and from 2.26 to 2.47 Å with Sr on Y's site (6 O). The distances that shorten by 0.4 Å or more, to under 3.6 Å, are 1 O–O from 3.74 to 3.32 Å and 1 O–O from 3.98 to 3.39 Å.", "The crystal's gap in r²SCAN is 5.74 eV, and the swap leaves no level deep in it, and no free electrons or holes. Its filled levels lie up to about 0.1 eV above the valence band.", "A learned potential (PET-OMat) gave DFT its first guesses, and found no other low minimum by pushing the atoms around this pair, leaving aside any in which it goes back. Also relaxed: Sr–Y (4.01 Å), 0.10 eV higher. B–Sr (2.89 Å) and B–Sr (3.02 Å) don't count, since on relaxing one of the two atoms goes back to its own site. Further pairs were relaxed only with that potential, which puts Al–Y (4.54 Å), Al–Sr (3.37 Å), Al–B (3.10 Å) and 2 more higher, though it can misrank them."]}, "run_times": {"this_property": ["The learned potential PET-OMat, relaxations of a supercell with an antisite pair (128 atoms, 9 defect positions): 5.0 min on 16 vCPUs (AMD EPYC).", "r²SCAN relaxation in a fixed cell, 5 runs (128 atoms, 4 k-points): from 57 s (6 steps) to 6.4 min (24 steps) on 16 vCPUs (Intel Xeon), summing to 11 min.", "r²SCAN single point, 11 runs: from 9 s (32 atoms, 4×4×4 k-mesh) to 3.5 min (128 atoms, 16 k-points) on 16 vCPUs, summing to 14 min.", "r²SCAN single point (32 atoms, 16 k-points): 12 s on 4 vCPUs (Intel Xeon).", "Together these used 8.0 vCPU-hours.", "Its runs, timed or not, include those on the perfect crystal."]}}